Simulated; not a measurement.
{"material": "amorphous SiO₂/largely crystalline HfO₂ with an oxide layer of Tl, at 10.9×10¹⁴ cations/cm²", "family": "thinner and thicker dipole layers between amorphous silica and largely crystalline hafnia", "design": {"dopant": "Tl", "codopant": null, "share": 50, "cations": 12}, "added_cations_1e14_per_cm2": {"Tl": 10.88}, "method": "Learned potentials made this structure. NEP89 quenched the two films, and PET-MAD relaxed them, and then, with every mass set to 25 u, melted the middle of the stack at 5000 K, held it at 3200 K for 4.5 ps, cooled it to 1400 K in 9 ps and then to 100 K, and relaxed it. r²SCAN at 500 eV (PAW, Γ point, dipole correction) then relaxed it for up to 12 steps, towards 0.12 eV/Å. Atoms tagged 0 stayed where the potentials put them, and those tagged 2 moved as one body. The undoped stacks' and crystalline oxides' values were calculated beforehand in the DFT code, with the same PAW files. A threshold shift is the vacuum step of a blank, which is the same stack with a layer of HfO₂, less this stack's. The blank's layer has as many cations as this one. What HSE06 adds to the blank is taken from a blank with eight. No cell was tested for whether bonds still join the silica to the hafnia.", "check_against_measurements": "At this dose the method failed its check. With La, Al and Y, mean shifts from the blank were 0.37 V off, where predicting no shift gives 0.29, though the three came out in the measured order. From the stack with no layer, which wasn't the check's zero, they were 0.20 V off. The measured values were interpolated or scaled from other doses, and the other elements and quantities are unchecked at this one. No measured shift was compared for Tl.", "limits": "There is no silicon channel, gate metal or fixed charge, and the layer was put at the interface by hand. The potentials have no explicit long-range electrostatics. PET-MAD's energies favour large dipoles more than r²SCAN's do, so it probably exaggerates differences between layers. The slab's free faces can set its gap. The melt's height is fixed by an assumed volume for each oxide, which the added thickness mostly repeats.", "note": "This is one small glass. Its step scatters from glass to glass by 0.6 to 1.2 V, depending on the layer, so only the mean of many is a prediction. A state's shares are as the DFT code divides it among the atoms, and another division would give other shares.", "zero_of_the_shifts": "The blank only adds HfO₂ to HfO₂, which should shift nothing, yet its vacuum step lies 0.41 ± 0.05 V from that of the stack with no layer, for an unknown cause. So the zero of these shifts is unsure by about that much, and those from the blank were mostly more negative than the measured ones.", "threshold_shift_of_all_cells_V": {"mean": -1.462, "standard_error": 0.076, "cells": 119, "mean_from_the_stack_with_no_layer": -1.042}, "r2SCAN": {"vacuum_step_hafnia_less_silica_eV": 0.855, "slab_gap_eV": 2.024, "highest_filled_state_shares": {"Si": 0.0, "O": 0.58, "Hf": 0.07, "Tl": 0.35}, "lowest_empty_state_shares": {"Si": 0.02, "O": 0.27, "Hf": 0.02, "Tl": 0.7}, "threshold_shift_V": -2.308, "largest_force_left_eV_per_angstrom": 0.473, "dopants": {"Tl": {"effective_coordination_number": 2.82, "oxygen_bond_angstrom": 2.514, "share_of_its_oxygens_on_Si": 0.31, "share_of_its_oxygens_on_Hf": 0.69}}, "Si_O_Si_bridges": 46, "oxygens_on_one_Si": 4, "O_O_bonds": 0}, "structure_from_the_learned_potentials": {"cell_angstrom": [10.5, 10.5, 30.0], "elements": "Si O Si O O O O O O Si O O Si O O O Si O O O Si O O O Si O O O O O Si O Si Si Si Si Si Si O O O O O Si Si O O O Si O O Si O Si Si O O Si O Si O O O O Si O O O O O Si O O O O Hf O O O O Hf O O Hf O Hf Hf O O O O O Hf O Hf O Hf O Hf Hf Hf O Hf O Hf O Hf O Hf O O Hf O O Hf O Hf O O O O O O Hf Hf Hf Hf O O O O Hf O O O O O O O O O Hf O O O Tl Tl Tl Tl Tl Tl Tl O O Tl O O Tl Tl Tl O Tl", "tags": "110101100111101110000000111110101111000111001001001010011001101110010001122221121222121211112112111212122211222112112211121112211222222211112212111111111111111111", "positions_angstrom": [[9.124, 1.434, 11.085], [8.343, 1.246, 12.48], [9.562, 9.841, 6.288], [10.448, 8.395, 11.909], [8.583, 8.67, 5.68], [10.398, 2.412, 11.49], [4.732, 0.229, 11.409], [3.155, 3.699, 7.843], [9.185, 4.072, 5.583], [3.342, 5.036, 12.522], [2.643, 0.1, 9.759], [2.411, 1.579, 11.848], [7.23, 7.772, 9.527], [2.905, 9.26, 7.576], [3.188, 8.039, 9.936], [5.956, 3.646, 9.742], [2.324, 9.15, 9.096], [1.441, 1.63, 7.279], [7.373, 2.01, 5.763], [2.531, 6.176, 7.293], [7.741, 3.559, 6.214], [5.068, 5.57, 7.573], [2.299, 7.861, 5.352], [6.284, 1.317, 8.034], [3.1, 0.236, 11.298], [1.469, 2.899, 9.598], [8.793, 7.884, 10.035], [6.52, 6.334, 10.037], [6.716, 9.707, 12.832], [8.574, 0.166, 7.305], [5.739, 9.456, 11.586], [7.752, 3.458, 7.87], [3.301, 7.943, 11.555], [6.947, 2.58, 8.954], [5.397, 5.098, 10.279], [7.872, 0.13, 13.572], [7.122, 0.737, 6.778], [2.515, 6.272, 5.675], [0.587, 4.054, 7.299], [2.62, 9.363, 12.089], [3.525, 4.698, 14.057], [3.897, 5.443, 9.692], [2.121, 0.061, 5.375], [1.067, 1.28, 5.71], [9.812, 8.182, 13.432], [4.037, 5.784, 5.199], [10.129, 0.573, 5.376], [0.764, 8.776, 9.416], [3.575, 5.255, 8.127], [0.416, 9.106, 6.8], [4.897, 4.935, 11.842], [7.108, 8.424, 6.379], [0.509, 7.878, 14.44], [5.492, 5.781, 6.012], [1.964, 9.177, 6.25], [9.596, 10.489, 10.507], [4.871, 8.123, 11.99], [1.657, 3.068, 8.015], [7.347, 8.009, 7.938], [1.478, 2.77, 11.198], [6.481, 9.051, 10.21], [6.373, 9.893, 6.22], [2.793, 6.581, 12.219], [2.119, 4.116, 11.844], [10.017, 8.922, 10.447], [0.985, 2.749, 5.001], [1.237, 5.369, 5.127], [8.055, 2.074, 10.042], [6.233, 7.219, 5.746], [6.572, 4.59, 5.686], [0.334, 4.105, 5.698], [8.72, 6.984, 13.302], [3.648, 8.928, 17.856], [2.366, 8.194, 23.179], [0.603, 3.26, 24.994], [4.115, 7.08, 23.465], [5.861, 5.673, 22.98], [2.51, 0.243, 15.87], [4.15, 9.509, 20.921], [7.619, 0.453, 24.931], [5.846, 0.302, 20.825], [4.111, 3.264, 24.992], [0.61, 0.451, 24.937], [4.109, 1.829, 23.467], [7.526, 4.353, 20.693], [0.615, 7.077, 23.472], [9.417, 5.368, 20.804], [7.607, 3.263, 24.99], [3.097, 0.95, 19.025], [4.666, 4.271, 20.026], [1.588, 9.47, 19.878], [7.638, 6.818, 21.355], [9.357, 4.413, 24.567], [9.475, 3.994, 19.083], [5.86, 5.552, 20.902], [2.353, 0.416, 22.982], [9.169, 0.288, 20.911], [9.205, 6.725, 19.2], [7.635, 2.854, 19.332], [2.357, 4.412, 24.567], [2.586, 0.33, 20.924], [5.859, 2.944, 23.172], [2.036, 10.205, 17.686], [4.108, 5.704, 24.933], [0.605, 1.826, 23.465], [4.121, 8.512, 24.994], [7.651, 8.144, 19.857], [9.089, 1.451, 19.268], [5.86, 4.414, 24.561], [7.615, 8.513, 24.992], [5.866, 8.196, 23.17], [4.246, 8.039, 19.515], [0.393, 6.883, 21.242], [9.358, 5.673, 22.986], [0.563, 7.841, 19.405], [2.425, 6.882, 19.248], [9.368, 9.665, 24.563], [9.368, 8.194, 23.178], [4.163, 1.597, 21.341], [4.085, 3.052, 16.944], [7.576, 1.599, 21.3], [0.62, 8.509, 24.999], [0.718, 8.623, 17.483], [4.079, 2.72, 18.853], [0.438, 2.687, 19.437], [7.61, 1.829, 23.461], [5.868, 9.662, 24.562], [0.494, 4.13, 21.075], [0.76, 1.376, 17.842], [5.862, 0.42, 22.98], [7.606, 5.705, 24.939], [7.615, 7.08, 23.466], [4.112, 0.453, 24.935], [2.356, 2.941, 23.182], [9.364, 0.419, 22.975], [2.351, 5.668, 22.984], [2.218, 3.576, 19.133], [7.188, 3.486, 17.537], [4.213, 6.778, 21.3], [7.531, 9.573, 21.279], [0.609, 5.702, 24.944], [2.366, 9.662, 24.567], [5.897, 1.667, 19.251], [9.357, 2.947, 23.174], [7.362, 0.872, 14.875], [6.425, 6.91, 14.006], [0.422, 6.407, 16.209], [9.462, 5.555, 11.472], [9.227, 10.302, 17.04], [2.899, 8.591, 14.848], [4.686, 2.379, 14.586], [2.396, 5.239, 20.745], [9.085, 9.593, 13.869], [9.412, 9.227, 19.634], [1.557, 2.446, 15.736], [0.62, 1.329, 21.102], [5.979, 6.82, 19.282], [8.392, 2.958, 15.41], [7.653, 5.73, 17.204], [5.543, 10.473, 16.957], [6.082, 9.345, 19.247], [3.799, 5.428, 16.455]]}, "structure_after_r2SCAN": {"cell_angstrom": [10.5, 10.5, 30.0], "elements": "Si O Si O O O O O O Si O O Si O O O Si O O O Si O O O Si O O O O O Si O Si Si Si Si Si Si O O O O O Si Si O O O Si O O Si O Si Si O O Si O Si O O O O Si O O O O O Si O O O O Hf O O O O Hf O O Hf O Hf Hf O O O O O Hf O Hf O Hf O Hf Hf Hf O Hf O Hf O Hf O Hf O O Hf O O Hf O Hf O O O O O O Hf Hf Hf Hf O O O O Hf O O O O O O O O O Hf O O O Tl Tl Tl Tl Tl Tl Tl O O Tl O O Tl Tl Tl O Tl", "tags": "110101100111101110000000111110101111000111001001001010011001101110010001122221121222121211112112111212122211222112112211121112211222222211112212111111111111111111", "positions_angstrom": [[9.095, 1.407, 11.099], [8.311, 1.225, 12.48], [9.562, 9.841, 6.288], [10.439, 8.399, 11.928], [8.583, 8.67, 5.68], [10.383, 2.374, 11.46], [4.733, 0.19, 11.426], [3.155, 3.699, 7.843], [9.185, 4.072, 5.583], [3.311, 5.011, 12.54], [2.677, 0.084, 9.736], [2.396, 1.554, 11.798], [7.223, 7.749, 9.535], [2.905, 9.26, 7.576], [3.158, 8.002, 9.937], [5.935, 3.639, 9.726], [2.32, 9.132, 9.113], [1.441, 1.63, 7.279], [7.373, 2.01, 5.763], [2.531, 6.176, 7.293], [7.741, 3.559, 6.214], [5.068, 5.57, 7.573], [2.299, 7.861, 5.352], [6.284, 1.317, 8.034], [3.106, 0.208, 11.291], [1.452, 2.898, 9.583], [8.777, 7.882, 10.044], [6.507, 6.308, 10.013], [6.798, 9.598, 12.735], [8.574, 0.166, 7.305], [5.721, 9.394, 11.578], [7.752, 3.458, 7.87], [3.271, 7.916, 11.574], [6.943, 2.581, 8.966], [5.38, 5.087, 10.3], [7.842, 0.088, 13.563], [7.122, 0.737, 6.778], [2.515, 6.272, 5.675], [0.587, 4.054, 7.299], [2.587, 9.346, 12.053], [3.451, 4.654, 14.063], [3.889, 5.436, 9.681], [2.121, 0.061, 5.375], [1.067, 1.28, 5.71], [9.87, 8.225, 13.504], [4.037, 5.784, 5.199], [10.129, 0.573, 5.376], [0.748, 8.784, 9.415], [3.575, 5.255, 8.127], [0.416, 9.106, 6.8], [4.858, 4.91, 11.837], [7.108, 8.424, 6.379], [0.6, 7.943, 14.467], [5.492, 5.781, 6.012], [1.964, 9.177, 6.25], [9.566, 10.477, 10.482], [4.839, 8.084, 11.988], [1.657, 3.068, 8.015], [7.347, 8.009, 7.938], [1.458, 2.747, 11.189], [6.409, 9.007, 10.16], [6.373, 9.893, 6.22], [2.752, 6.545, 12.203], [2.095, 4.094, 11.82], [10.003, 8.913, 10.47], [0.985, 2.749, 5.001], [1.237, 5.369, 5.127], [8.047, 2.068, 10.036], [6.233, 7.219, 5.746], [6.572, 4.59, 5.686], [0.334, 4.105, 5.698], [8.802, 6.999, 13.415], [2.635, 9.013, 17.824], [1.221, 8.283, 23.215], [-0.542, 3.35, 25.03], [2.97, 7.169, 23.501], [4.716, 5.763, 23.016], [1.556, 0.403, 15.936], [3.022, 9.628, 20.954], [6.474, 0.543, 24.966], [4.716, 0.385, 20.856], [2.966, 3.354, 25.028], [-0.535, 0.541, 24.972], [2.964, 1.918, 23.503], [6.552, 4.463, 20.811], [-0.53, 7.167, 23.508], [8.36, 5.448, 20.856], [6.462, 3.352, 25.026], [1.972, 1.034, 19.032], [4.344, 4.161, 19.564], [0.569, 9.53, 19.881], [6.476, 6.931, 21.393], [8.212, 4.502, 24.603], [8.317, 4.209, 18.921], [4.822, 5.651, 20.863], [1.208, 0.506, 23.018], [8.015, 0.461, 20.928], [8.133, 6.853, 19.264], [6.271, 3.059, 19.299], [1.212, 4.501, 24.603], [1.448, 0.446, 20.933], [4.714, 3.034, 23.208], [0.97, 10.235, 17.689], [2.963, 5.793, 24.969], [-0.54, 1.916, 23.501], [2.976, 8.602, 25.03], [6.57, 8.259, 19.912], [7.835, 1.654, 19.322], [4.715, 4.503, 24.597], [6.47, 8.602, 25.028], [4.721, 8.286, 23.206], [3.099, 8.092, 19.575], [-0.734, 6.976, 21.326], [8.213, 5.762, 23.022], [-0.45, 7.894, 19.504], [1.359, 6.994, 19.274], [8.223, 9.754, 24.599], [8.224, 8.284, 23.214], [3.012, 1.741, 21.348], [3.099, 3.092, 16.979], [6.357, 1.717, 21.35], [-0.525, 8.599, 25.035], [-0.338, 8.63, 17.524], [2.87, 2.857, 18.878], [-0.816, 2.8, 19.353], [6.465, 1.918, 23.497], [4.723, 9.751, 24.598], [-0.718, 4.08, 20.989], [-0.496, 1.235, 17.836], [4.718, 0.509, 23.016], [6.461, 5.795, 24.975], [6.47, 7.169, 23.502], [2.967, 0.543, 24.971], [1.211, 3.03, 23.218], [8.219, 0.509, 23.011], [1.206, 5.758, 23.02], [0.916, 3.484, 18.644], [6.193, 3.467, 17.395], [3.23, 6.911, 21.331], [6.406, 9.688, 21.323], [-0.536, 5.791, 24.98], [1.222, 9.752, 24.603], [4.722, 1.637, 19.195], [8.212, 3.036, 23.209], [7.175, 0.751, 14.824], [6.522, 6.918, 14.202], [0.335, 6.563, 16.39], [9.622, 5.584, 11.706], [8.095, 10.301, 17.224], [2.76, 8.997, 15.034], [3.569, 2.077, 14.876], [1.59, 4.872, 20.898], [9.102, 9.621, 13.884], [8.368, 9.346, 19.785], [0.44, 2.609, 16.025], [-0.52, 1.379, 21.084], [4.897, 6.942, 19.297], [6.821, 3.161, 15.05], [7.591, 5.615, 17.242], [4.66, 10.602, 17.21], [4.996, 9.448, 19.3], [3.74, 5.419, 16.477]]}, "run_times": ["melt and quench of 2 cells with the learned potential PET-MAD, 64 runs (162 atoms): 2,665 to 5,609 s each on 4 vCPUs (AMD EPYC, Intel Xeon).", "r²SCAN relaxation, 119 runs (162 atoms): 107 to 829 s each on 16 vCPUs (AMD EPYC, Intel Xeon).", "HSE06 single point, 4 runs (162 atoms): 426 to 900 s each on 16 vCPUs (AMD EPYC, Intel Xeon)."]}